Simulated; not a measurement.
{"formula": "NbF5", "space_group": "Pmc2_1", "property": "Bader charges", "method": {"name": "r²SCAN+rVV10, with Bader's analysis of the density", "program": "our DFT code", "known_error": "In our tests on over 100 crystals, our DFT code's and VASP's mean charges of an element differed by 0.01 e in the median, and by about 0.3 e at most, in perchlorates, where our DFT code's match a calculation with all the electrons."}, "notes": ["Sites are numbered by element in the order of the structure's list, and are given only where an element's atoms differ by 0.05 e or more.", "A Bader charge is not an oxidation state: in a salt it's usually smaller, and in an alloy it also counts how the atoms share the space.", "Our own script averages the atoms' charges, and gives any maximum of the density on a bond between two like atoms of a non-metal or metalloid to those atoms.", "The remaining notes are on the crystal's structure and ground state.", "The gap of a halide in r²SCAN+rVV10 is typically 25 to 35% too narrow, by our tests."], "structure": {"cell": {"a": 5.75, "b": 7.323, "c": 9.276}, "sites": [["Nb", "2a", 0, 0.0622, 0], ["Nb", "2b", 0.5, 0.4002, 0.1064], ["F", "2a", 0, 0.0842, 0.6638], ["F", "2a", 0, 0.2871, 0.9076], ["F", "2b", 0.5, 0.3048, 0.9202], ["F", "2b", 0.5, 0.368, 0.3044], ["F", "4c", 0.242, 0.0512, 0.4086], ["F", "4c", 0.2449, 0.2002, 0.1252], ["F", "4c", 0.2646, 0.4322, 0.591]], "relaxed_in": "r²SCAN+rVV10", "starting_structure": "a guess, made by putting other elements into another crystal's structure, and relaxing or resizing it with learned potentials"}, "values": {"mean_charges_e": {"Nb": 3.14, "F": -0.63}, "charges_of_unlike_sites_e": {"F1": -0.62, "F2": -0.61, "F3": -0.62, "F4": -0.61, "F5": -0.59, "F6": -0.73, "F7": -0.59}, "mean_basin_volumes_Å3": {"Nb": 8.8, "F": 15.7}}, "ground_state": {"method": "r²SCAN+rVV10", "program": "our DFT code", "energy_above_hull_meV_per_atom": 28, "magnetic_order": "none"}, "notes_on_the_results": {"notes": ["The basins leave out 11% of the cell, where the density is under 0.001 electrons per bohr³.", "The remaining notes are on the crystal's structure and ground state.", "The crystal's relaxation began in space group P2_1 with 24 atoms in the primitive cell, and ended within 0.03 Å of the higher symmetry of space group Pmc2_1.", "The crystal lies 28 meV per atom above another structure of this formula, one from the Materials Project in space group C2/m."]}, "run_times": {"this_property": ["Our DFT code, r²SCAN+rVV10 single point with Bader charges (24 atoms, 96 k-points): 22 s on 16 vCPUs (AMD EPYC)."]}}